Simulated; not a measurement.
{"property": "core-level binding energies and their shifts (XPS)", "surface": "hydroxylated anatase TiO₂(001), with 4.7 terminal OH per nm²", "species": "What this step leaves on the surface.", "step": "First ligand exchange, on hydroxylated anatase TiO₂(001), with 4.7 terminal OH per nm²: TiBr₄ binds at O–H and loses Br as HBr", "equation": "O–H* + TiBr₄ → O–TiBr₃* + HBr", "notation": "A star marks what is bound to the surface.", "molecules": ["TiBr₄, titanium tetrabromide", "HBr, hydrogen bromide"], "structure_from": "r²SCAN+rVV10 in our DFT code relaxed it, after a search with a learned potential. In that functional the step's energy is -0.45 eV, where a negative one is downhill. That doesn't show that the step occurs, and the product may have lower forms.", "series": ["Core levels after a step on several surfaces: TiBr₄ binds at X–H and loses Br as HBr, changing the surface", "Core levels after a step on hydroxylated anatase TiO₂(001), with 4.7 terminal OH per nm²: TiL₄ binds at O–H and loses L as HL, changing the ligand L", "Core levels after a step on hydroxylated anatase TiO₂(001), with 4.7 terminal OH per nm²: TiBr₄ loses one Br after another, the first as it arrives from the gas, changing the number of ligands already lost"], "slab": "The slab was cut from the bulk crystal, with 4 trilayers, of which the lowest 2 are held. Split water has opened every third row of its Ti–O–Ti bridges, at places that were sought with the learned potential PET-MAD and ranked in r²SCAN+rVV10. Its back has the same ending, which is held too. Here its cell has 78 O, 37 Ti, 11 H and 3 Br in all, on 1.28 nm², which makes 0.78 of the added species per nm². The spacing of the opened rows is this cell's, and the slab leaves out the real clean face's reconstruction. One OH in six gives no hydrogen bond.", "definition": "A binding energy is the energy that takes one electron out of that atom's core shell, with the other electrons relaxed and the nuclei held, as in the main line of an X-ray photoelectron spectrum (XPS). It counts from the clean face's vacuum level, with the substrate's own lines held where they are on the clean face, as spectra are aligned in practice. A measured spectrum counts from the sample's Fermi level, and so lies several eV lower, so it's the distances between the lines here, the substrate's included, that compare with one. A shift is this line less the other, so that a positive one is a higher binding energy. Its initial-state part is the change in the depth of the shell's Kohn–Sham level without a hole, and its final-state part is the rest, which is negative where the hole is better screened. Satellites, multiplets and vibrations are left out.", "method": "Plane-wave PAW DFT in VASP 6.6.1, in r²SCAN, HSE06 and PBEsol, all on that one structure, with a cutoff of 450 eV, real-space projectors, Gaussian smearing of 0.05 eV, a shifted 2×2 mesh, and the Coulomb kernel cut off across the vacuum. The PAW files are O, Ti_sv, H and Br_GW. Each energy is the difference of two self-consistent total energies, with and without the hole (ΔSCF). The hole is spherical and has no spin, and the rest of the core is frozen. The runs have no spin. The electron leaves the slab. Our own classical correction turns the thin slab, with a hole in every cell, into a thick solid with one hole. It treats the hole as a charge in a layered dielectric (after Komsa and Pasquarello, Phys. Rev. Lett. 110, 095505, 2013), whose permittivity is the slab's own answer to a field in r²SCAN. With a hole the bands' fillings are held, with few or no empty bands, so VASP's warnings of too few bands and of their order are expected. The energy is minimised until a step gains under 3 meV, or for at most 16 steps (twice, if those still gain over 30), in PBEsol from the ground state's orbitals, and then in each other functional from the last one's. That aims at the state which grows out of the ground state, though where the hole pulls an empty level down, electrons can drift into it. HSE06 took one point of that mesh, plus r²SCAN's change from there to the whole mesh. Charges are Bader's, from critic2, and count the hole's own. They're only a rough guide to a shift, since a hole makes its atom's basin swell, and the border between two atoms of one element moves easily. So a species' gain of Bader electrons overstates what the hole draws from the slab, most of all where its atom is bonded to the surface. A bond here is a distance within about 0.4 Å of the sum of two covalent radii.", "scale": "The calculation gives only differences, so each functional is made to match one measured line of each element, which no shift depends on: Ti 2p3/2 at 453.8 eV from the Fermi level in titanium (as given by the X-Ray Data Booklet), with HSE06 made to match r²SCAN on TiCl4 gas instead; Br 3d5/2 at 77.36 eV in HBr gas (as given by Beach, 1985); O 1s at 539.9 eV in H2O gas (as given by Ozaki et al., 2016). ", "known_errors": "Our lab check was on OH, water and small molecules on oxides, half of them on TiO₂. r²SCAN missed 14 measured shifts between two lines of one element in one sample by 0.30 eV on average, or 11% of their mean size (HSE06 by 0.31 eV and PBEsol by 0.29 eV), and by 1.1 at most, and had the right sign in 14 of the 14 of 0.2 eV or more. It missed 4 distances between lines of unlike elements by 0.34 eV on average, or 0.16% (HSE06 by 0.26 eV and PBEsol by 0.53 eV), and by 0.5 at most. That met our own marks. It had no case like this one, with such a species on this sort of substrate, so these values' errors may be larger. A transition metal's own line in a compound is less sure: r²SCAN missed 6 measured shifts of Ti, Cr, Fe and Co between gases by 0.45 eV on average, or 18% (HSE06 by 0.30 eV). The scale of Ti is set in a metallic crystal, and carries over to other materials less well. On such scales r²SCAN's binding energies of gases were off from measurements by -0.1 to +0.1 eV for Sn, -1.2 to -0.3 eV for Ti, -1.1 to -0.3 eV for Cr, +0.3 to +0.4 eV for Fe and +0.2 to +0.9 eV for Co (at most 0.3%), and no other element was tested. A distance between such a line and another element's has that error too, and shifts between like compounds should be surer. On the molecules by which we chose the PAW files, r²SCAN's shifts differed on average from those of all-electron PySCF, whose whole core relaxes, by 0.09 eV for Ti (3%; 3 molecules; 0.10 eV in the final-state part alone), 0.08 eV for Br (3%; 4 molecules; 0.01 eV in the final-state part alone) and 0.03 eV for O (2%; 8 molecules; 0.05 eV in the final-state part alone). In tests on a few insulators and semiconductors, a line moved by 0.03 eV on average and 0.16 at most with the holes twice as far apart, at the same coverage (21 holes, in PBEsol); by 0.03 eV on average and 0.10 at most with a thicker slab (9 holes, in PBEsol); by 0.01 eV on average and 0.08 at most with a finer k-mesh (15 holes, in PBEsol); by 0.03 eV on average and 0.13 at most with a cutoff of 600 eV and exact projectors (9 holes, in r²SCAN). Between our thin slabs of one compound, the distance of the substrate's own lines from each other varies by up to about 0.4 eV (0.7 in SrTiO₃). No shift of a surface species from a free molecule was checked against measurements, and such a one also has the error of the face's vacuum level. The lines are for this coverage, and include the field of the species in the other cells. In three PBEsol tests outside metals, a quarter of the coverage moved a line by 0.14 to 0.37 eV, or 14 to 27% of the species' change to the vacuum level. A line also depends on its structure: bonds 0.02 Å shorter moved one molecule's Hf 4f by 0.22 eV.", "doubts_on_the_structure": ["Each line's atom is described by its bonds in the structure that was used."], "substrate": {"about": "Its own lines are of a hole on one atom near the clean slab's middle, which is only 5 Å under its outermost atoms, moved by their initial-state shifts to the mean of that element's atoms there.", "binding_energy_eV": {"Ti 2p3/2": {"r²SCAN": 463.5, "HSE06": 463.84, "PBEsol": 463.03}, "O 1s": {"r²SCAN": 535.65, "HSE06": 535.76, "PBEsol": 535.69}}, "standard_deviation_of_those_atoms'_levels_in_r²SCAN_eV": {"Ti": 0.06, "O": 0.12}, "electronic_permittivity_in_the_slab's_middle_in_r²SCAN": 5.6, "change_of_the_vacuum_level_from_the_clean_face's_in_r²SCAN_eV": 0.45}, "lines": [{"line": "Ti 2p3/2", "atom": "Ti1", "which_is": "Ti in Br3Ti, bonded to 3 Br, and to 2 O of the surface", "atoms_like_it_with_itself": 1, "bond_lengths_ang": {"Br": [2.36, 2.38, 2.49], "surface O": [1.8, 2.09]}, "height_over_the_clean_face's_outermost_heavy_atom_ang": 1.2, "binding_energy_eV": {"r²SCAN": 463.02, "HSE06": 463.1, "PBEsol": 462.6}, "shifts": [{"from": "the substrate's own line", "eV": {"r²SCAN": -0.48, "HSE06": -0.74, "PBEsol": -0.43}, "initial-state_part_in_r²SCAN_eV": -0.44, "final-state_part_in_r²SCAN_eV": -0.04}, {"from": "free TiBr4's Ti bonded to 4 Br", "eV": {"r²SCAN": -1.13, "HSE06": -0.99, "PBEsol": -1.16}, "initial-state_part_in_r²SCAN_eV": -0.07, "final-state_part_in_r²SCAN_eV": -1.06}], "in_r²SCAN": {"bader_charge_without_and_with_the_hole_e": [2.04, 1.76], "species'_gain_of_bader_electrons_with_the_hole": 0.44, "correction_for_the_hole's_images_already_included_eV": 2.82}}, {"line": "Br 3d5/2", "atom": "Br2", "which_is": "Br in Br3Ti, bonded to Ti", "atoms_like_it_with_itself": 2, "bond_lengths_ang": {"Ti": [2.38]}, "height_over_the_clean_face's_outermost_heavy_atom_ang": 1.9, "binding_energy_eV": {"r²SCAN": 73.98, "HSE06": 74.05, "PBEsol": 74.0}, "shifts": [{"from": "free TiBr4's Br bonded to Ti", "eV": {"r²SCAN": -2.06, "HSE06": -2.03, "PBEsol": -2.05}, "initial-state_part_in_r²SCAN_eV": -0.94, "final-state_part_in_r²SCAN_eV": -1.12}], "in_r²SCAN": {"bader_charge_without_and_with_the_hole_e": [-0.49, 0.12], "species'_gain_of_bader_electrons_with_the_hole": 0.21, "range_of_the_like_atoms'_initial-state_shifts_from_this_one_eV": [0.0, 0.09], "correction_for_the_hole's_images_already_included_eV": 2.87}}, {"line": "Br 3d5/2", "atom": "Br3", "which_is": "Br in Br3Ti, bonded to Ti", "atoms_like_it_with_itself": 1, "bond_lengths_ang": {"Ti": [2.36]}, "hydrogen_bonds": ["accepted from O, 2.49 Å from the H"], "height_over_the_clean_face's_outermost_heavy_atom_ang": 2.4, "binding_energy_eV": {"r²SCAN": 74.59, "HSE06": 74.66, "PBEsol": 74.6}, "shifts": [{"from": "free TiBr4's Br bonded to Ti", "eV": {"r²SCAN": -1.46, "HSE06": -1.42, "PBEsol": -1.45}, "initial-state_part_in_r²SCAN_eV": -0.41, "final-state_part_in_r²SCAN_eV": -1.05}], "in_r²SCAN": {"bader_charge_without_and_with_the_hole_e": [-0.48, 0.14], "species'_gain_of_bader_electrons_with_the_hole": 0.21, "correction_for_the_hole's_images_already_included_eV": 2.91}}, {"line": "O 1s", "atom": "O4", "which_is": "surface O bonded to H and Ti, and to Ti of the species", "atoms_like_it_with_itself": 1, "bond_lengths_ang": {"H": [0.97], "Ti": [1.93], "species Ti": [2.09]}, "height_over_the_clean_face's_outermost_heavy_atom_ang": 0.3, "binding_energy_eV": {"r²SCAN": 537.32, "HSE06": 537.41, "PBEsol": 537.26}, "shifts": [{"from": "the substrate's own line", "eV": {"r²SCAN": 1.67, "HSE06": 1.65, "PBEsol": 1.58}, "initial-state_part_in_r²SCAN_eV": 0.52, "final-state_part_in_r²SCAN_eV": 1.15}], "in_r²SCAN": {"bader_charge_without_and_with_the_hole_e": [-1.26, -0.83], "correction_for_the_hole's_images_already_included_eV": 2.65}}, {"line": "O 1s", "atom": "O5", "which_is": "surface O bonded to Ti, and to Ti of the species", "atoms_like_it_with_itself": 1, "bond_lengths_ang": {"Ti": [1.82], "species Ti": [1.8]}, "height_over_the_clean_face's_outermost_heavy_atom_ang": -0.5, "binding_energy_eV": {"r²SCAN": 535.77, "HSE06": 535.8, "PBEsol": 535.81}, "shifts": [{"from": "the substrate's own line", "eV": {"r²SCAN": 0.12, "HSE06": 0.05, "PBEsol": 0.12}, "initial-state_part_in_r²SCAN_eV": -0.02, "final-state_part_in_r²SCAN_eV": 0.14}], "in_r²SCAN": {"bader_charge_without_and_with_the_hole_e": [-1.08, -0.71], "correction_for_the_hole's_images_already_included_eV": 2.64}}], "agreement_of_the_functionals": {"shifts_whose_sign_they_agree_on": 5, "shifts_whose_sign_they_disagree_on": 0, "other_shifts_within_0.1_eV_of_zero_in_one_or_more": 1, "their_mean_span": "0.12 eV, or 10% of the shifts' mean size"}, "clean_face's_top_atoms'_binding_energies_in_r²SCAN_eV": ["O bonded to H and Ti, 0.1 Å deep: 536.17", "O bonded to H and Ti, 0.1 Å deep: 536.97", "Ti bonded to 5 O, 1.7 Å deep: 463.21", "O bonded to 2 Ti, 0.9 Å deep: 535.73", "O bonded to 3 Ti, 1.9 Å deep: 535.79", "O bonded to 3 Ti, 3.5 Å deep: 535.63"], "structure": {"about": "In Å, with z along the outward normal. The atoms with lines are numbered, and the rest of the species and the slab's nearest atoms follow.", "cell_ang": [[11.325, 0.0, 0.0], [0.0, 11.325, 0.0], [0.0, 0.0, 24.0]], "atoms": ["Ti1 0.00 0.00 0.00", "Br2 -0.95 -2.05 0.73", "Br3 2.05 0.01 1.18", "O4 0.22 1.86 -0.93", "O5 0.27 -0.54 -1.70", "Br -1.60 1.34 1.35", "H 0.03 2.55 -0.29", "Ti 0.25 -1.97 -2.82", "Ti 0.27 2.60 -2.72", "H -3.07 1.77 -0.39", "H 3.46 -1.16 -0.51", "O 0.25 4.29 -2.23", "O 2.16 -1.87 -3.22", "O -1.63 -1.89 -3.23", "O -1.61 2.30 -3.13", "O 2.12 2.31 -3.14", "O 0.29 -3.66 -2.16", "O 0.26 -1.63 -4.74", "H 4.15 0.58 -1.21", "O -3.58 1.59 -1.21", "O 4.04 -1.00 -1.27", "O -3.54 -0.94 -1.38", "H -3.63 0.05 -1.26", "O 4.11 1.57 -1.28"]}, "run_times": ["the ground state of a slab in VASP, in PBEsol and then r²SCAN, with its answer to a field (129 atoms): 2,159 s on 16 vCPUs (AMD EPYC).", "the ground state of a slab in VASP, in PBEsol and then r²SCAN and then HSE06 (129 atoms): 4,619 s on 16 vCPUs (AMD EPYC).", "a core hole of a slab in VASP, in PBEsol and then r²SCAN, 5 runs (129 atoms): 950 to 1,266 s each on 16 vCPUs (AMD EPYC).", "a core hole of a slab in VASP, in PBEsol and then r²SCAN and then HSE06, 5 runs (129 atoms): 2,083 to 3,202 s each on 16 vCPUs (AMD EPYC)."]}